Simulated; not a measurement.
{"formula": "Pd2OF2", "space_group": "P1", "property": "relaxed structure and formation energy", "method": {"name": "r²SCAN", "program": "dft", "known_error": "On layered and molecular crystals in our tests, it missed measured formation enthalpies by 0.09 eV per atom on average, and without dispersion forces made volumes 4% too large. Its competing phases and elements may have used any of our builds. Put on one zero, their energies agreed within 0.13 meV per atom in nine of ten, but about one magnetic run in fifty ended in another state."}, "notes": ["The hull is built from a list of measured and predicted phases of these elements, in the same method. Most of those were relaxed by a learned potential and then loosely by DFT, which in a few left the potential's cell as it was.", "In our tests the cohesive energies of 22 transition metals missed by 0.4 eV per atom on average, and a compound carries its elements' errors in proportion.", "A label such as Pd1 counts that element's sites, in the structure's order.", "The formation energy is relative to fcc Pd (ferromagnetic in r²SCAN, unlike the real metal; the moments lower that metal by about 10 meV per Pd atom), O₂ molecules and F₂ molecules."], "caution": "Some of these results are doubtful; see the notes after them.", "values": {"formation_energy_eV_per_atom": -0.948, "energy_above_hull_meV_per_atom": 134, "cohesive_energy_eV_per_atom": 3.51, "band_gap_eV": 0.21, "gap_is_direct": false, "least_direct_gap_eV": 0.4, "density_g_per_cm3": 6.55, "volume_Å3_per_atom": 13.53, "magnetic_order": "none", "dimensions_of_bonding": 2, "is_polar": true, "nearest_neighbours_Å": {"Pd–O": 1.94, "Pd–F": 1.95}, "neighbours": {"Pd1": "2 O at 1.95 and 2.01 Å, 2 F at 1.95 and 2.03 Å and 3 Pd (1 at 2.90, 1 at 2.94 and 1 at 2.96 Å) [PdO₂F₂ square, angles 86 to 93°]", "Pd2 and Pd4": "2 O at 1.94 to 2.07 Å, 3 F (2 at 2.00 to 2.05 and 1 at 2.53 to 2.62 Å) and 1 Pd at 2.76 to 2.81 Å [PdO₂F₂ square, angles 84 to 98°]", "Pd3": "1 O at 1.96 Å, 3 F (1 at 1.99, 1 at 2.51 and 1 at 2.55 Å) and 4 Pd at 2.76 to 2.96 Å", "O1": "4 Pd at 1.96 to 2.07 Å", "O2": "3 Pd (1 at 1.94 and 2 at 1.95 Å)", "F1 and F3": "3 Pd (2 at 1.99 to 2.05 and 1 at 2.51 to 2.62 Å, the nearest two 92 to 112° apart)", "F2": "3 Pd (1 at 1.95, 1 at 2.53 and 1 at 2.55 Å)", "F4": "2 Pd at 2.00 and 2.04 Å (137° apart)"}, "lowest_mixture_of_other_formulas": [{"formula": "PdF2", "space_group": "Pa-3", "share_of_atoms": 0.6, "formation_energy_eV_per_atom": -1.412, "structure_is_from": "the Materials Project"}, {"formula": "PdO", "space_group": "P4_2/mmc", "share_of_atoms": 0.4, "formation_energy_eV_per_atom": -0.586, "structure_is_from": "the Materials Project"}], "energy_above_that_mixture_meV_per_atom": 134}, "structure": {"cell": {"a": 4.698, "b": 5.317, "c": 5.832, "alpha": 77.74, "beta": 72.34, "gamma": 82.44}, "sites": [["Pd", "1a", 0, 0, 0], ["Pd", "1a", 0.1703, 0.5443, 0.6361], ["Pd", "1a", 0.4435, 0.3321, 0.9977], ["Pd", "1a", 0.684, 0.0355, 0.6287], ["O", "1a", 0.8459, 0.2898, 0.7746], ["O", "1a", 0.8827, 0.7715, 0.8281], ["F", "1a", 0.0348, 0.2498, 0.2081], ["F", "1a", 0.1801, 0.7157, 0.1953], ["F", "1a", 0.4566, 0.2985, 0.4303], ["F", "1a", 0.5204, 0.7744, 0.5094]], "relaxed_in": "r²SCAN", "before_relaxation": {"source": "a calculated one from the Open Quantum Materials Database", "space_group": "P1", "cell": {"a": 4.885, "b": 5.052, "c": 5.921, "alpha": 69.83, "beta": 70.1, "gamma": 87.2}, "sites": [["Pd", "1a", 0, 0, 0], ["Pd", "1a", 0.1982, 0.567, 0.6165], ["Pd", "1a", 0.4395, 0.3527, 0.9981], ["Pd", "1a", 0.6934, 0.0471, 0.6309], ["O", "1a", 0.8283, 0.3013, 0.7785], ["O", "1a", 0.9165, 0.7703, 0.8168], ["F", "1a", 0.0118, 0.2557, 0.2092], ["F", "1a", 0.2268, 0.7272, 0.1834], ["F", "1a", 0.4476, 0.3035, 0.4311], ["F", "1a", 0.5981, 0.7878, 0.4678]]}}, "notes_on_the_results": {"notes": ["DFT reaches this structure both by itself and after a learned potential has taken the relaxation's first steps. No distortion of lower symmetry was looked for, except any that an order of spins or orbitals brings, so the crystal may be unstable against one.", "With a gap as narrow as this crystal's, r²SCAN can put the wrong valley lowest, as it does in Ge.", "Through its 2 O and 2 F, Pd1 shares an edge with 1 Pd, and corners with 7 Pd (Pd–F/O–Pd 92 to 140°). Through their 2 O and 3 F, Pd2 and Pd4 each share an edge with 1 Pd, and corners with 8 Pd (Pd–O/F–Pd 88 to 149°). Through its 1 O and 3 F, Pd3 shares an edge with 1 Pd, and corners with 7 Pd (Pd–O/F–Pd 88 to 149°).", "The strongest bonds, judged by their lengths, form layers, and the shortest contact between those is Pd–F at 2.51 Å. The longer bonds between the layers would make it count as three-dimensional if all were about 0.1 Å shorter, so calling it layered says little about how firmly the layers hold.", "Another structure of this formula, one from OQMD in space group I4_1/amd, lies 26 meV per atom below the crystal. That structure has a formation energy of −0.973 eV per atom and 18.8 Å³ per atom, and is listed with 10 atoms in its primitive cell. On its own mesh of k-points, that structure's gap is 1.2 eV in r²SCAN.", "The PdF₂ in the mixture lies 2 meV per atom below its usual form, which is in space group P4_2/mnm (COD 2310524).", "No lower state came from starting with parallel or opposed spins. The first, coarse run had moments, which died in the relaxation.", "The band gap is indirect, from the zone-boundary point k = (0, 0, 0.5) to a point near k = (0.41, 0.45, 0.22). The least direct gap lies at a point near k = (0.42, 0.45, 0.29). Here k is in the reciprocal axes of the conventional cell.", "In r²SCAN, a gap as narrow as this crystal's is often half the real one, or less."]}, "run_times": {"relaxation_and_ground_state": ["The learned potential PET-MAD, first guess at the structure, which DFT may not use (10 atoms): 18 s on 4 vCPUs (Intel Xeon).", "r²SCAN single point, 7 runs (10 atoms): from 9 s (96 k-points, light settings) to 45 s (80 k-points, spin-polarised) on 4 vCPUs (AMD EPYC), summing to 2.4 min.", "r²SCAN single point, 9 runs: from 10 s (10 atoms, 360 k-points) to 30 s (20 atoms, 48 k-points, spin-polarised, light settings) on 16 vCPUs (AMD EPYC), summing to 2.6 min.", "r²SCAN relaxation, 6 runs (10 atoms): from 12 s (75 k-points, 5 steps) to 85 s (140 k-points, spin-polarised, 16 steps) on 16 vCPUs (AMD EPYC), summing to 5.4 min.", "r²SCAN single point with band energies, 2 runs (10 atoms, 180 k-points): 11 s (bands at 67 k-points) and 19 s (bands at 501 k-points) on 16 vCPUs (AMD EPYC).", "r²SCAN single point with band energies (10 atoms, 180 k-points, bands at 30 k-points): 22 s on 4 vCPUs (AMD EPYC).", "Together these used 2.5 vCPU-hours."]}}